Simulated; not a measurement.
{"formula": "ZrNiSn", "space_group": "F-43m", "property": "dielectric response", "method": {"name": "r²SCAN perturbation theory, at 0 K", "program": "dft", "known_error": "In our tests against measurements, in r²SCAN, electronic permittivities over 5, in transition metals' compounds, were typically 16% too high (12 crystals), and static ones from 20 to 40 were 16% off (20, mostly measured at room temperature)."}, "notes": ["In our tests on crystals that have gaps under 1.5 eV and no Pb or Bi, the electronic permittivity was up to 40% off.", "The indices and the reflectance, at normal incidence, hold well below the gap and above the vibrations, and the polarisability is by Clausius and Mossotti's relation.", "The listed frequencies are harmonic, at Γ and transverse, with each degenerate set given once. Stability away from Γ wasn't calculated.", "The static permittivity is for a cell that keeps its shape, so it leaves out any part from a piezoelectric strain.", "The values leave out spin–orbit coupling.", "The remaining notes are on the crystal's structure and ground state.", "In an intermetallic compound, boride, carbide or silicide of a transition metal, the gap in r²SCAN can be too wide as well as too narrow."], "caution": "Some of these results are doubtful; see the notes after them.", "structure": {"cell": {"a": 6.114}, "sites": [["Zr", "4a", 0, 0, 0], ["Ni", "4c", 0.25, 0.25, 0.25], ["Sn", "4b", 0.5, 0.5, 0.5]], "relaxed_in": "r²SCAN", "starting_structure": "a calculated one from the Materials Project"}, "values": {"static_permittivity": 24.7, "electronic_permittivity": 19.3, "ionic_permittivity": 5.41, "refractive_index": 4.39, "principal_refractive_indices": [4.394, 4.394, 4.394], "birefringence": 0.0, "reflectance_below_the_gap": 0.396, "electronic_polarisability_Å3_per_formula_unit": 11.7, "static_permittivity_tensor": [[24.7, 0, 0], [0, 24.7, 0], [0, 0, 24.7]], "electronic_permittivity_tensor": [[19.3, 0, 0], [0, 19.3, 0], [0, 0, 19.3]], "born_charges_e": [{"site": "Zr", "mean": 2.71}, {"site": "Ni", "mean": -3.7}, {"site": "Sn", "mean": 0.98}], "infrared_active_frequencies_cm-1": [197, 226], "permittivity_that_each_adds": [0.06, 5.35], "other_optical_frequencies_cm-1": [], "highest_polar_longitudinal_frequency_cm-1": 256}, "ground_state": {"method": "r²SCAN", "program": "dft", "energy_above_hull_meV_per_atom": 0, "magnetic_order": "none"}, "notes_on_the_results": {"notes": ["The k-mesh may be coarse for the vibrations. It wasn't refined further, since a small error in their forces would change the static permittivity by under 4%.", "The least direct gap is only 1.16 eV in r²SCAN, whose gaps are usually too narrow, so the electronic permittivity and the figures that grow with it may be too large. In our tests r²SCAN's ε∞ was 7% above measurement in GaAs, but 29% in Cu₂O, whose band edge has d states.", "Of the 5.41 that the ions add to the mean permittivity, 5.35 comes from the vibration at 226 cm⁻¹ (kinetic energy 68% Ni and 31% Zr). The polar vibrations' mean frequency, weighted by what each adds and taken over inverse squares, is 226 cm⁻¹.", "The lowest optical vibration's kinetic energy is 55% Sn and 35% Zr, and the highest one's 68% Ni and 31% Zr.", "The remaining notes are on the crystal's structure and ground state.", "Learned potentials relaxed some other structures of this formula and put them higher, and DFT didn't calculate them, so one may still be lower."]}, "run_times": {"this_property": ["r²SCAN DFPT Γ-point phonons, permittivity and Born charges with their ground state (3 atoms, 7×7×7 k-mesh, further k-points of its own for the field's response): 17 s on 4 vCPUs (Intel Xeon Platinum 8488C)."]}}